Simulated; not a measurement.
{"formula": "MnHf(SO4)3", "space_group": "R3c", "property": "electronic permittivity and Born charges", "method": {"name": "HSE06 perturbation theory, with the ions held, on the structure from r²SCAN+U (U = 1.7 eV on Mn), in its magnetic order", "program": "dft", "known_error": "In our tests of HSE06 on 15 magnetic insulators, beside four in which it gave no value or didn't finish, the electronic permittivity was typically 6% from the measured one, and no crystal's mean error was much over 10%, except in two compounds of Eu, whose values were 20 and 51% too high."}, "notes": ["The indices and the reflectance, at normal incidence, hold well below the gap and above the vibrations, and the polarisability is by Clausius and Mossotti's relation. A single permittivity is a mean over directions, and the single index and the reflectance follow from the mean electronic permittivity. The principal indices are listed lowest first, and the birefringence is their spread.", "Tensors have x along a and y in the plane of a and b, and a Born tensor is that of the atom at its site's listed position, with a row for each direction of the field. An element's sites are numbered in the structure's order.", "The structure's stability wasn't tested in HSE06.", "The values leave out spin–orbit coupling.", "The remaining notes are on the crystal's structure and ground state.", "In our tests on oxides of divalent Mn or Ni, the gap in r²SCAN with a U was mostly too narrow, by up to 1.8 eV.", "r²SCAN+U can choose the wrong magnetic order, or give one to a crystal that really has none."], "values": {"electronic_permittivity": 2.46, "refractive_index": 1.57, "principal_refractive_indices": [1.569, 1.569, 1.571], "birefringence": 0.002, "reflectance_below_the_gap": 0.049, "electronic_polarisability_Å3_per_formula_unit": 20.2, "electronic_permittivity_tensor": [[2.46, 0, 0], [0, 2.46, 0], [0, 0, 2.47]], "born_charges_e": [{"site": "Mn", "mean": 2.67, "tensor": [[2.64, 0.05, 0], [-0.05, 2.64, 0], [0, 0, 2.72]]}, {"site": "Hf", "mean": 5.67, "tensor": [[5.59, -0.4, 0], [0.4, 5.59, 0], [0, 0, 5.82]]}, {"site": "S", "mean": 4.17, "tensor": [[3.8, 0.18, -0.15], [-0.05, 4.6, 0.81], [-0.44, 0.73, 4.11]]}, {"site": "O1", "mean": -1.43, "tensor": [[-1.34, 0.4, 0.48], [0.37, -1.27, -0.47], [0.39, -0.49, -1.68]]}, {"site": "O2", "mean": -2.08, "tensor": [[-1.33, 0.91, 0.51], [1.0, -3.25, -1.27], [0.66, -1.43, -1.66]]}, {"site": "O3", "mean": -1.5, "tensor": [[-1.06, -0.4, -0.29], [-0.37, -2.26, -0.57], [-0.34, -0.67, -1.19]]}, {"site": "O4", "mean": -1.93, "tensor": [[-1.32, -0.61, -0.7], [-0.68, -2.05, -1.35], [-0.74, -1.21, -2.43]]}]}, "structure": {"cell": {"a": 8.633, "c": 23.951}, "sites": [["Mn", "6a", 0, 0, 0.0066], ["Hf", "6a", 0, 0, 0.2068], ["S", "18b", 0.0474, 0.3787, 0.273], ["O", "18b", 0.0636, 0.2228, 0.5611], ["O", "18b", 0.0566, 0.2162, 0.2558], ["O", "18b", 0.1251, 0.4669, 0.6227], ["O", "18b", 0.171, 0.4521, 0.3223]], "relaxed_in": "r²SCAN+U (U = 1.7 eV on Mn)", "starting_structure": "a guess, made by putting other elements into another crystal's structure, and relaxing or resizing it with learned potentials"}, "ground_state": {"method": "r²SCAN+U", "program": "dft", "energy_above_hull_meV_per_atom": 0, "magnetic_order": "antiferromagnetic"}, "run_times": {"this_property": ["HSE06 single point (34 atoms, 9 k-points, spin-polarised): 1.8 min on 16 vCPUs (Intel Xeon).", "HSE06 DFPT permittivity and Born charges with their ground state (34 atoms, 9 k-points, further k-points of its own for the field's response, spin-polarised): 11 min on 32 vCPUs (Intel Xeon).", "Together these used 6.4 vCPU-hours."]}}